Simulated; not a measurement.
{"series": "Permittivity and gap: anatase TiO₂ with 2 Zn for Ti in 12 formula units, made neutral, in the lowest arrangement found, stress-free", "what_changes": "what makes it neutral", "about": "These values are gathered from the members' own records, and the series may have further members that aren't given here. A pair of members is compared in the methods that have both. The methods disagree on it if two put it in opposite orders, each by more than any stated margin, and it's otherwise too close to tell if one is within that margin. Signs are counted likewise. A percentage is null where the mean size is within the margin. Agreement between methods doesn't show that they're right.", "quantities": [{"quantity": "1000 over the mean static permittivity", "methods_and_checks": ["DFT in VASP at 0 K, in small ordered cells, from structures that the learned potential PET-MAD proposed. Each functional has its own relaxations. A ferroelectric cell's permittivity is that of one frozen domain. So a dopant or strain that makes it more polar can lower it here, and yet raise it at room temperature, by bringing the Curie point nearer. No such permittivity has a check against measurements. Of the checks against measurements that bear on such cells, r²SCAN+rVV10 passed 1 and missed 3, as the members' records say. It missed the check of changes with doping and alloying. A doped cell is one arrangement in one shape of cell, either of which can decide the sign of a change."], "members": [{"member": "4 Sb for Ti", "note": "As the cell repeats, its added Zn and Sb atoms form an endless network of sites under 4 Å apart. By formal charges, its ions' shifts give a polarisation in µC/cm² of 2.1 in r²SCAN+rVV10, 2 in PBEsol and 2.1 in the LDA.", "r²SCAN+rVV10": 44.3, "PBEsol": 40.0, "LDA": 47.1}, {"member": "4 Ta for Ti", "note": "As the cell repeats, its added Zn and Ta atoms form endless sheets of sites under 4 Å apart.", "r²SCAN+rVV10": 29.7, "PBEsol": 28.2, "LDA": 32.4}], "agreement": {"margin": 0.5, "all methods": {"on_each_member's_sign": {"agree": 2, "disagree": 0}, "on_each_pair's_order": {"agree": 1, "disagree": 0}}, "PBEsol against r²SCAN+rVV10": {"on_each_member's_sign": {"agree": 2, "disagree": 0}, "on_each_pair's_order": {"agree": 1, "disagree": 0}, "mean_difference": -2.9, "mean_absolute_difference_as_percent_of_the_mean_size": 7.8, "mean_absolute_difference_in_changes_between_members_as_percent_of_their_mean_size": 19.2}, "LDA against r²SCAN+rVV10": {"on_each_member's_sign": {"agree": 2, "disagree": 0}, "on_each_pair's_order": {"agree": 1, "disagree": 0}, "mean_difference": 2.75, "mean_absolute_difference_as_percent_of_the_mean_size": 7.4, "mean_absolute_difference_in_changes_between_members_as_percent_of_their_mean_size": 0.7}}}, {"quantity": "the permittivity between fields of ±1 MV/cm along the most polarisable axis", "methods_and_checks": ["DFT in VASP at 0 K, in small ordered cells, from structures that the learned potential PET-MAD proposed. Each functional has its own relaxations. Of the checks against measurements that bear on such cells, r²SCAN+rVV10 passed none and missed 1, as the members' records say. A doped cell is one arrangement in one shape of cell, either of which can decide the sign of a change."], "members": [{"member": "4 Sb for Ti", "note": "As the cell repeats, its added Zn and Sb atoms form an endless network of sites under 4 Å apart.", "r²SCAN+rVV10": 32.0, "PBEsol": 37.0, "LDA": 28.9}, {"member": "4 Ta for Ti", "note": "As the cell repeats, its added Zn and Ta atoms form endless sheets of sites under 4 Å apart.", "r²SCAN+rVV10": 42.0, "PBEsol": 44.4, "LDA": 37.0}], "agreement": {"margin": 1.1, "all methods": {"on_each_member's_sign": {"agree": 2, "disagree": 0}, "on_each_pair's_order": {"agree": 1, "disagree": 0}}, "PBEsol against r²SCAN+rVV10": {"on_each_member's_sign": {"agree": 2, "disagree": 0}, "on_each_pair's_order": {"agree": 1, "disagree": 0}, "mean_difference": 3.7, "mean_absolute_difference_as_percent_of_the_mean_size": 10.0, "mean_absolute_difference_in_changes_between_members_as_percent_of_their_mean_size": 26.0}, "LDA against r²SCAN+rVV10": {"on_each_member's_sign": {"agree": 2, "disagree": 0}, "on_each_pair's_order": {"agree": 1, "disagree": 0}, "mean_difference": -4.05, "mean_absolute_difference_as_percent_of_the_mean_size": 10.9, "mean_absolute_difference_in_changes_between_members_as_percent_of_their_mean_size": 19.0}}}, {"quantity": "the gap, in eV", "methods_and_checks": ["DFT in VASP at 0 K, in small ordered cells, from structures that the learned potential PET-MAD proposed. Each functional has its own relaxations, but for the hybrids and any G₀W₀, which are on the r²SCAN+rVV10 structures. Of the checks against measurements that bear on such cells, HSE06 passed 1 and missed none, as the members' records say. A doped cell is one arrangement in one shape of cell, either of which can decide the sign of a change."], "members": [{"member": "4 Sb for Ti", "note": "As the cell repeats, its added Zn and Sb atoms form an endless network of sites under 4 Å apart.", "r²SCAN+rVV10": 3.26, "PBEsol": 2.79, "LDA": 2.85, "HSE06": 4.56, "dielectric-dependent hybrid": 4.76}, {"member": "4 Ta for Ti", "note": "As the cell repeats, its added Zn and Ta atoms form endless sheets of sites under 4 Å apart.", "r²SCAN+rVV10": 2.97, "PBEsol": 2.57, "LDA": 2.51, "HSE06": 4.24, "dielectric-dependent hybrid": 4.25}], "agreement": {"margin": 0.02, "all methods": {"on_each_member's_sign": {"agree": 2, "disagree": 0}, "on_each_pair's_order": {"agree": 1, "disagree": 0}}, "PBEsol against r²SCAN+rVV10": {"on_each_member's_sign": {"agree": 2, "disagree": 0}, "on_each_pair's_order": {"agree": 1, "disagree": 0}, "mean_difference": -0.435, "mean_absolute_difference_as_percent_of_the_mean_size": 14.0, "mean_absolute_difference_in_changes_between_members_as_percent_of_their_mean_size": 24.1}, "LDA against r²SCAN+rVV10": {"on_each_member's_sign": {"agree": 2, "disagree": 0}, "on_each_pair's_order": {"agree": 1, "disagree": 0}, "mean_difference": -0.435, "mean_absolute_difference_as_percent_of_the_mean_size": 14.0, "mean_absolute_difference_in_changes_between_members_as_percent_of_their_mean_size": 17.2}, "HSE06 against r²SCAN+rVV10": {"on_each_member's_sign": {"agree": 2, "disagree": 0}, "on_each_pair's_order": {"agree": 1, "disagree": 0}, "mean_difference": 1.28, "mean_absolute_difference_as_percent_of_the_mean_size": 41.3, "mean_absolute_difference_in_changes_between_members_as_percent_of_their_mean_size": 10.3}, "dielectric-dependent hybrid against r²SCAN+rVV10": {"on_each_member's_sign": {"agree": 2, "disagree": 0}, "on_each_pair's_order": {"agree": 1, "disagree": 0}, "mean_difference": 1.39, "mean_absolute_difference_as_percent_of_the_mean_size": 44.6, "mean_absolute_difference_in_changes_between_members_as_percent_of_their_mean_size": 75.9}}}]}